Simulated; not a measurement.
{"formula": "CuPS4", "space_group": "C2/c", "property": "large polarons", "method": {"name": "r²SCAN+rVV10, by Fröhlich's model and Feynman's solution of it, from the band masses, the Born charges and the vibrations at Γ, with the response to a field in r²SCAN", "program": "dft", "known_error": "In our tests on six simple semiconductors and halides, the electrons' coupling lay within 20% of the value that follows from measurements in five (listed by Devreese, arXiv:cond-mat/0004497) and was half of it in CuCl (whose measured phonon we took from memory), and holes, edges of d or f bands and compounds of Pb, Bi or Po weren't tested."}, "notes": ["Masses are in electron masses, at the polar phonons' energy from each band edge, and α is the Fröhlich coupling. The model leaves out short-range forces, which can trap a carrier whatever its α.", "Here k is in the reciprocal vectors of the cell that is given.", "The remaining notes are on the crystal's structure and ground state.", "r²SCAN+rVV10 puts Cu's and Ag's filled d levels too high, so such a compound's gap is typically 0.6 to 1.1 eV too narrow, and can close."], "caution": "Some of these results are doubtful; see the notes after them.", "structure": {"cell": {"a": 12.118, "b": 8.934, "c": 5.573, "beta": 106.93}, "sites": [["Cu", "4c", 0.25, 0.25, 0], ["P", "4e", 0, 0.7483, 0.25], ["S", "8f", 0.0986, 0.3687, 0.0508], ["S", "8f", 0.1305, 0.1342, 0.6752]], "relaxed_in": "r²SCAN+rVV10", "starting_structure": "a calculated one from the Alexandria database"}, "values": {"electron_frohlich_coupling": null, "electron_polaron_binding_meV": null, "electron_polaron_mass_m_e": null, "hole_frohlich_coupling": 0.783, "hole_polaron_binding_meV": 32, "hole_polaron_mass_m_e": 2.7, "mean_longitudinal_polar_phonon_meV": 40}, "ground_state": {"method": "r²SCAN+rVV10", "program": "dft", "energy_above_hull_meV_per_atom": 51, "magnetic_order": "none"}, "notes_on_the_results": {"notes": ["ε∞ is 6.42 and ε₀ is 8.13, and 1/ε∞ − 1/ε₀, as a mean over directions, is 0.0255. The longitudinal polar modes that screen most lie between 29 and 77 meV.", "Electrons, at Γ: the conductivity mass is 1.6, and α uses ⟨√m⟩² = 2.5. Summed over the polar modes, α is 0.82, and with a mean phonon of 40 meV the length √(ħ/2mω) is 6.1 Å. The polaron is bound by 33.3 meV, and its mass is 2.0. With the band's anisotropy, the coupling adds to the polaron's mass, to first order, as α = 1.07 would in a round band. By direction and band, the masses run from about 0.78 to 16 or more, so one mass stands for them only roughly. The band is no ellipsoid, and by a rough estimate its warping could change the polaron's mass by a tenth to a fifth. None of these numbers for the electrons counts as a value, since in some directions their band turns back short of the energy at which its mass is fitted, so that the fitted masses jump from one direction to the next, and since in r²SCAN+rVV10 another valley at a point near k = (0.26, 0.2, 0.12), or a flat stretch of the band, lies within 0.05 eV of their edge, and the model leaves that out.", "Holes, at a point near k = (0.7, 0, −0.55): the conductivity mass is 2.3, and α uses ⟨√m⟩² = 2.3. Summed over the polar modes, α is 0.78, and with a mean phonon of 41 meV the length √(ħ/2mω) is 6.4 Å. The polaron is bound by 32.2 meV, and its mass is 2.7. With the band's anisotropy, the coupling adds to the polaron's mass, to first order, as α = 0.92 would in a round band. By direction and band, the masses run from about 1.1 to 14 or more, so one mass stands for them only roughly.", "Each band within 0.12 eV of an edge is calculated out to 0.4 Å⁻¹ from it, and interpolated smoothly between the calculated directions. The conductivity mass is from the carriers' mean squared speed in those bands, by Boltzmann's weights. Their kT is set to two fifths of the phonons' energy, so that a parabolic band's current would be carried at that energy.", "For the coupling and the range of masses, a band is taken as a parabola in each direction, which understates α and the polaron's mass where it flattens further out. Where it doesn't reach the phonons' energy, the parabola is fitted where it comes nearest to that, and is rough. In the coupling, a split-off band counts by its Boltzmann factor at 300 K, or is left out if it's over 0.04 eV away and flat in some direction. A polaron's mass is the conductivity mass times the factor that Feynman's whole solution gives for the ellipsoid that best fits its band.", "With so narrow a calculated gap, ε∞ and a light band's mass can be far off, and the polarons' values with them.", "The remaining notes are on the crystal's structure and ground state.", "The crystal's relaxation began in space group P-1 with 12 atoms in the primitive cell, and ended within 0.03 Å of the higher symmetry of space group C2/c.", "Learned potentials relaxed some other structures of this formula and put them higher, and DFT didn't calculate them, so one may still be lower."]}, "run_times": {"this_property": ["r²SCAN+rVV10 finite-difference Γ-point phonons with their ground state (12 atoms, 80 k-points): 3.4 min on 16 vCPUs (Intel Xeon).", "r²SCAN DFPT permittivity and Born charges with their ground state (12 atoms, 80 k-points, further k-points of its own for the field's response): 27 s on 16 vCPUs (AMD EPYC).", "r²SCAN+rVV10 single point with band energies, 6 runs (12 atoms, 80 k-points): from 7 s (bands at 189 k-points) to 22 s (bands at 393 k-points) on 16 vCPUs, summing to 64 s.", "r²SCAN+rVV10 single point with band energies (12 atoms, 80 k-points, bands at 393 k-points): 69 s on 4 vCPUs (Intel Xeon).", "Together these used 83 vCPU-minutes."]}}